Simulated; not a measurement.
{"formula": "ScCo6Ga6", "space_group": "Immm", "property": "Bader charges", "method": {"name": "r²SCAN, with Bader's analysis of the density", "program": "our DFT code", "known_error": "In our tests on over 100 crystals, our DFT code's and VASP's mean charges of an element differed by 0.01 e in the median, and by about 0.3 e at most, in perchlorates, where our DFT code's match a calculation with all the electrons."}, "notes": ["Sites are numbered by element in the order of the structure's list, and are given only where an element's atoms differ by 0.05 e or more.", "A Bader charge is not an oxidation state: in a salt it's usually smaller, and in an alloy it also counts how the atoms share the space.", "Our own script averages the atoms' charges, and gives any maximum of the density on a bond between two like atoms of a non-metal or metalloid to those atoms.", "Electrons between the atoms, as in an electride, count as an atom's unless the density has a maximum there.", "The remaining notes are on the crystal's structure and ground state.", "r²SCAN can give a metal moments that are too large, or that the real one lacks, and can choose the wrong order."], "values": {"mean_charges_e": {"Sc": 1.57, "Co": -0.23, "Ga": -0.04}, "charges_of_unlike_sites_e": {"Ga1": -0.04, "Ga2": 0.04, "Ga3": -0.11}, "mean_basin_volumes_Å3": {"Sc": 11.1, "Co": 12.5, "Ga": 14.6}}, "structure": {"cell": {"a": 4.924, "b": 8.344, "c": 8.456}, "sites": [["Sc", "2a", 0, 0, 0], ["Co", "4h", 0, 0.2604, 0.5], ["Co", "8k", 0.25, 0.25, 0.25], ["Ga", "4g", 0, 0.3403, 0], ["Ga", "4i", 0, 0, 0.3432], ["Ga", "4j", 0.5, 0, 0.1833]], "relaxed_in": "r²SCAN", "starting_structure": "a calculated one from the Alexandria database"}, "ground_state": {"method": "r²SCAN", "program": "our DFT code", "energy_above_hull_meV_per_atom": 0, "magnetic_order": "antiferromagnetic"}, "run_times": {"this_property": ["Our DFT code, r²SCAN single point with Bader charges (26 atoms, 250 k-points, spin-polarised): 91 s on 16 vCPUs (AMD EPYC)."]}}